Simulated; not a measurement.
{"formula": "IrF6", "space_group": "Pnma", "property": "refractive index and optical absorption", "method": {"name": "r²SCAN+rVV10 by independent particles, moved to HSE06's gap, without excitons, local fields, phonons or spin–orbit coupling", "program": "dft", "known_error": "We have no test on magnets, and in our tests on 54 other crystals with direct gaps over 1.2 eV, it missed the refractive index measured below the gap by 3% on average."}, "notes": ["Spin–orbit coupling, which is left out, may change the gap and this spectrum.", "The onsets share the error of HSE06's gap. In our one test on a magnet of a 4d or 5d metal HSE06's gap was about 2 eV wider than the measured one, and in 44 magnetic insulators of 3d metals it missed by 0.7 eV on average.", "The remaining notes are on the crystal's structure and ground state.", "Without a U, the gap in r²SCAN+rVV10 of a compound with moments on an open d shell can be several times too narrow.", "With spin–orbit coupling a gap in r²SCAN+rVV10 is usually too narrow, so it needn't be nearer the real one than the gap without.", "The magnetic orders were compared without spin–orbit coupling, which is strong on Ir, and can change which is lowest.", "r²SCAN+rVV10 can choose the wrong magnetic order, or give one to a crystal that really has none."], "caution": "Some of these results are doubtful; see the notes after them.", "values": {"refractive_index_at_long_wavelengths": 1.86, "electronic_permittivity": 3.47, "refractive_index_at_589_nm": 1.95, "refractive_index_at_589_nm_by_polarisation": {"along a": 1.95, "along b": 1.94, "along c": 1.95}, "birefringence_at_long_wavelengths": 0.005, "birefringence_at_589_nm": 0.012, "abbe_number": 11, "onset_of_direct_absorption_at_1_per_μm_eV": 3.01, "onset_above_band_gap_eV": 0.03, "onset_of_direct_absorption_at_10_per_μm_eV": 3.11, "direct_absorption_at_589_nm_per_μm": 0, "efficiency_of_an_ideal_solar_cell_0.5_μm_thick_by_direct_absorption_percent": 3.1}, "structure": {"cell": {"a": 9.14, "b": 8.365, "c": 4.84}, "sites": [["Ir", "4c", 0.1268, 0.25, 0.0877], ["F", "4c", 0.0077, 0.25, 0.7799], ["F", "4c", 0.2453, 0.25, 0.3967], ["F", "8d", 0.0115, 0.0941, 0.247], ["F", "8d", 0.2423, 0.0942, 0.9293]], "relaxed_in": "r²SCAN+rVV10", "starting_structure": "a measured one from the Crystallography Open Database"}, "ground_state": {"method": "r²SCAN+rVV10", "program": "dft", "energy_above_hull_meV_per_atom": 0, "magnetic_order": "antiferromagnetic"}, "notes_on_the_results": {"notes": ["Every transition is moved up by 1.50 eV, which makes the least direct gap 2.98 eV, as in HSE06. That is also its band gap.", "The transition across r²SCAN+rVV10's least direct gap is forbidden or nearly so: its Kane energy 2|p|²/m is under 0.01 eV. The first transition at that point whose mean Kane energy is 1 eV or more lies 1.90 eV higher.", "The polarisations' onsets lie close together: their spread, from where one reaches 1 per μm to where all do, is 0.02 eV.", "Up to 10 eV, the mean ε₂, smoothed by 0.1 eV, has peaks of 1.8 at 3.2 eV, 14 at 5.1 eV, 0.96 at 6.6 eV and 5.2 at 9.1 eV.", "Sunlight (AM1.5G) offers 2.0 mA/cm² above the band gap of 2.98 eV, of which a film 500 nm thick on a mirror, with no reflection at its front, absorbs 1.3. With only the radiative loss of a perfect absorber with that gap, a film's efficiency would be 3.1%. That is as uncertain as the absorption near the edge.", "The shift exceeds the gap that it corrects, so the strength of the absorption near the edge is uncertain. Where that absorption is strong, the index is uncertain too, even at long wavelengths. In a magnet one shift for all transitions is crude, and those within an ion's own shell, which colour many such crystals, are missing. Its magnetic order, with its orbitals, has less symmetry than the given structure, and so adds to any difference between polarisations. Domains, or warmth, would average that part out. If p, d or f levels of Ir form a band edge, spin–orbit coupling mixes them, which can brighten a weak or forbidden transition, though not one that parity forbids.", "The order of its spins splits polarisations that the given structure makes alike, so the spread of the onsets is unsure, and the birefringence may owe something to that order.", "The remaining notes are on the crystal's structure and ground state.", "Its volume ends 7% smaller than in the measured structure from which it began. The calculation leaves out thermal and zero-point expansion.", "The ground state's band edges weren't searched for again with spin–orbit coupling, so its gap with that may be too wide."]}, "run_times": {"this_property": ["HSE06 single point with band energies (56 atoms, 8 k-points, bands at 4 k-points, spin-polarised): 2.3 min on 32 vCPUs (Intel Xeon).", "r²SCAN+rVV10 single point with independent-particle optics (56 atoms, 48 k-points, 437 bands, k·p interpolation between the k-points, spin-polarised): 5.7 min on 16 vCPUs (Intel Xeon).", "r²SCAN+rVV10 single point with independent-particle optics (56 atoms, 48 k-points, 1 k-point for the optics, 111 empty bands, spin-polarised): 95 s on 16 vCPUs (AMD EPYC).", "Together these used 3.2 vCPU-hours."]}}